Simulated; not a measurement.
{"series": "acac* + CH3CH2OH* → Hacac* + CH3CH2O* (Hacac is acetylacetone (enol), C5H8O2) (acac is acetylacetonate, C5H7O2), on the clean faces of conductors", "what_changes": "the face", "about": "These values are gathered from the members' own records, and the series may have further members that aren't given here. A pair of members is compared in the methods that have both. The methods disagree on it if two put it in opposite orders, each by more than any stated margin, and it's otherwise too close to tell if one is within that margin. Signs are counted likewise. A percentage is null where the mean size is within the margin. Agreement between methods doesn't show that they're right.", "quantities": [{"quantity": "the reaction's energy, in eV", "methods_and_checks": ["Plane-wave PAW DFT. rev-vdW-DF2 made the structures and vibrations, from starts that learned potentials proposed, and r²SCAN+rVV10, optB88-vdW and RPBE are single points on those structures. optB88-vdW is close kin to rev-vdW-DF2, so their agreement shows little, and RPBE has no dispersion, so it binds large fragments too weakly. A star marks what is adsorbed. Each fragment is alone in its cell on a clean face, where a film that grows is crowded and rough. Energies are electronic, with no zero-point energy unless they say so. Against 9 binding energies of H, O and small molecules on Ru, Rh and Ir, derived from measurements, the mean absolute error was 0.33 eV (29% of the mean size) in rev-vdW-DF2, 0.49 (43%) in r²SCAN+rVV10, 0.33 (29%) in optB88-vdW and 0.29 (25%) in RPBE. In rev-vdW-DF2, all of them were too strong. RPBE's error is mostly that of NH₃ and two alkanes, which it binds too weakly or not at all. In rev-vdW-DF2, 7 differences between them of over 0.2 eV (0.61 on average) were 25% off, and 100% had the right sign. So rev-vdW-DF2 missed our pass mark (0.2 eV and 25%, with differences under 50% off and 85% right in sign). Trends between faces are barely tested. No measured case had a halogen, a precursor or a large ligand, or was on Mo or a compound."], "members": [{"member": "Co(0001)", "rev-vdW-DF2": -0.16, "r²SCAN+rVV10": -0.12, "optB88-vdW": -0.14, "RPBE": 0.04}, {"member": "Cu(111)", "rev-vdW-DF2": -0.19, "r²SCAN+rVV10": -0.07, "optB88-vdW": -0.17, "RPBE": -0.22}, {"member": "Ir(111)", "rev-vdW-DF2": 0.21, "r²SCAN+rVV10": 0.14, "optB88-vdW": 0.23, "RPBE": 0.44}, {"member": "Mo(110)", "rev-vdW-DF2": -0.37, "r²SCAN+rVV10": -0.43, "optB88-vdW": -0.27, "RPBE": -0.14}, {"member": "Ni(111)", "rev-vdW-DF2": -0.17, "r²SCAN+rVV10": -0.16, "optB88-vdW": -0.16, "RPBE": -0.07}, {"member": "Pt(111)", "rev-vdW-DF2": 0.15, "r²SCAN+rVV10": 0.03, "optB88-vdW": 0.21, "RPBE": 0.5}, {"member": "Rh(111)", "rev-vdW-DF2": -0.13, "r²SCAN+rVV10": -0.17, "optB88-vdW": -0.09, "RPBE": 0.04}, {"member": "Ru(0001)", "rev-vdW-DF2": -0.16, "r²SCAN+rVV10": -0.16, "optB88-vdW": -0.15, "RPBE": -0.06}], "agreement": {"margin": 0.05, "all methods but RPBE": {"on_each_member's_sign": {"agree": 7, "disagree": 0, "too_close_to_tell": 1}, "on_each_pair's_order": {"agree": 17, "disagree": 1, "too_close_to_tell": 10}}, "all methods": {"on_each_member's_sign": {"agree": 5, "disagree": 0, "too_close_to_tell": 3}, "on_each_pair's_order": {"agree": 16, "disagree": 5, "too_close_to_tell": 7}}, "r²SCAN+rVV10 against rev-vdW-DF2": {"on_each_member's_sign": {"agree": 7, "disagree": 0, "too_close_to_tell": 1}, "on_each_pair's_order": {"agree": 18, "disagree": 1, "too_close_to_tell": 9}, "mean_difference": -0.015, "mean_absolute_difference_as_percent_of_the_mean_size": 29.9, "mean_absolute_difference_in_changes_between_members_as_percent_of_their_mean_size": 42.2}, "optB88-vdW against rev-vdW-DF2": {"on_each_member's_sign": {"agree": 8, "disagree": 0}, "on_each_pair's_order": {"agree": 18, "disagree": 0, "too_close_to_tell": 10}, "mean_difference": 0.035, "mean_absolute_difference_as_percent_of_the_mean_size": 18.2, "mean_absolute_difference_in_changes_between_members_as_percent_of_their_mean_size": 16.0}, "RPBE against rev-vdW-DF2": {"on_each_member's_sign": {"agree": 6, "disagree": 0, "too_close_to_tell": 2}, "on_each_pair's_order": {"agree": 17, "disagree": 2, "too_close_to_tell": 9}, "mean_difference": 0.169, "mean_absolute_difference_as_percent_of_the_mean_size": 91.6, "mean_absolute_difference_in_changes_between_members_as_percent_of_their_mean_size": 63.4}}}, {"quantity": "the barrier, as the rise from the reactants to the highest of them, the top and the products, in eV", "methods_and_checks": ["Plane-wave PAW DFT. rev-vdW-DF2 made the structures and vibrations, from starts that learned potentials proposed, and r²SCAN+rVV10, optB88-vdW and RPBE are single points on those structures. optB88-vdW is close kin to rev-vdW-DF2, so their agreement shows little, and RPBE has no dispersion, so it binds large fragments too weakly. A star marks what is adsorbed. Each fragment is alone in its cell on a clean face, where a film that grows is crowded and rough. Energies are electronic, with no zero-point energy unless they say so. Against 15 barriers of small molecules on Ru, Rh, Ir and NiAl, derived from measurements (three are those of functionals that match molecular beams, one of them RPBE), the mean absolute error was 0.41 eV (46% of the mean size) in rev-vdW-DF2, 0.50 (55%) in r²SCAN+rVV10, 0.35 (39%) in optB88-vdW and 0.16 (18%) in RPBE. On average rev-vdW-DF2 put the 7 from the gas 0.56 eV (77%) too low, the 5 splittings on the surface 0.29 eV (31%) too low and the 3 recombinations 0.28 eV (22%) too high. In rev-vdW-DF2, 29 differences between them of over 0.2 eV (0.87 on average) were 58% off, and 86% had the right sign. So rev-vdW-DF2 missed our pass mark (0.2 eV and 25%, with differences under 50% off and 85% right in sign). RPBE met it. Trends between faces are barely tested. No measured case had a halogen, a precursor or a large ligand, or was on Mo or a silicide."], "members": [{"member": "Co(0001)", "rev-vdW-DF2": 0.2, "r²SCAN+rVV10": 0.19, "optB88-vdW": 0.23, "RPBE": 0.52}, {"member": "Cu(111)", "note": "The minimum just before the top, with the reactants side by side, lies 0.28 eV below them apart, so the barrier from there is that much higher.", "rev-vdW-DF2": 0.06, "r²SCAN+rVV10": 0.17, "optB88-vdW": 0.05, "RPBE": 0.16}, {"member": "Ir(111)", "rev-vdW-DF2": 0.21, "r²SCAN+rVV10": 0.14, "optB88-vdW": 0.23, "RPBE": 0.44}, {"member": "Mo(110)", "note": "The minimum just before the top, with the reactants side by side, lies 0.19 eV below them apart, so the barrier from there is that much higher.", "rev-vdW-DF2": 0.16, "r²SCAN+rVV10": 0.22, "optB88-vdW": 0.16, "RPBE": 0.39}, {"member": "Ni(111)", "note": "The minimum just before the top, with the reactants side by side, lies 0.12 eV below them apart, so the barrier from there is that much higher.", "rev-vdW-DF2": 0.11, "r²SCAN+rVV10": 0.04, "optB88-vdW": 0.15, "RPBE": 0.42}, {"member": "Pt(111)", "rev-vdW-DF2": 0.19, "r²SCAN+rVV10": 0.26, "optB88-vdW": 0.21, "RPBE": 0.5}, {"member": "Rh(111)", "note": "The minimum just before the top, with the reactants side by side, lies 0.19 eV below them apart, so the barrier from there is that much higher.", "rev-vdW-DF2": 0.11, "r²SCAN+rVV10": 0.14, "optB88-vdW": 0.13, "RPBE": 0.3}, {"member": "Ru(0001)", "rev-vdW-DF2": 0.08, "r²SCAN+rVV10": 0.15, "optB88-vdW": 0.11, "RPBE": 0.21}], "agreement": {"margin": 0.05, "all methods but RPBE": {"on_each_member's_sign": {"agree": 6, "disagree": 0, "too_close_to_tell": 2}, "on_each_pair's_order": {"agree": 6, "disagree": 2, "too_close_to_tell": 20}}, "all methods": {"on_each_member's_sign": {"agree": 6, "disagree": 0, "too_close_to_tell": 2}, "on_each_pair's_order": {"agree": 5, "disagree": 4, "too_close_to_tell": 19}}, "r²SCAN+rVV10 against rev-vdW-DF2": {"on_each_member's_sign": {"agree": 7, "disagree": 0, "too_close_to_tell": 1}, "on_each_pair's_order": {"agree": 7, "disagree": 0, "too_close_to_tell": 21}, "mean_difference": 0.0238, "mean_absolute_difference_as_percent_of_the_mean_size": 43.7, "mean_absolute_difference_in_changes_between_members_as_percent_of_their_mean_size": 114.9}, "optB88-vdW against rev-vdW-DF2": {"on_each_member's_sign": {"agree": 7, "disagree": 0, "too_close_to_tell": 1}, "on_each_pair's_order": {"agree": 13, "disagree": 0, "too_close_to_tell": 15}, "mean_difference": 0.0188, "mean_absolute_difference_as_percent_of_the_mean_size": 15.2, "mean_absolute_difference_in_changes_between_members_as_percent_of_their_mean_size": 27.3}, "RPBE against rev-vdW-DF2": {"on_each_member's_sign": {"agree": 8, "disagree": 0}, "on_each_pair's_order": {"agree": 13, "disagree": 0, "too_close_to_tell": 15}, "mean_difference": 0.228, "mean_absolute_difference_as_percent_of_the_mean_size": 162.5, "mean_absolute_difference_in_changes_between_members_as_percent_of_their_mean_size": 144.3}}}]}